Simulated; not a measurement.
{"formula": "BiCu3S3", "space_group": "P2_12_12_1", "property": "relaxed structure and ground state", "method": {"name": "LAK", "program": "VASP 6.6.1", "in_general": "The crystal is relaxed with density functional theory in VASP, a plane-wave PAW code, using LAK, a meta-GGA functional, with spin. DFT starts from a learned potential's guess (PET-MAD or PET-OMat) where that lies near the starting structure, and from the starting structure too where the guess goes far. A few collinear magnetic orders are tried wherever a moment survives, and the relaxation keeps the starting symmetry unless such an order lowers it. All this is at 0 K, for perfectly ordered crystals, without zero-point energy, spin–orbit coupling, a Hubbard U or long-range dispersion forces. VASP gives the energies, forces and stresses, and our own optimiser moves the atoms and the cell, with the stress corrected for the finite cutoff.", "caveats": ["Spin–orbit coupling, which is left out, may narrow or close this gap. In our tests on 266 insulators with bismuth, pooled over methods from PBE and r²SCAN to hybrids and G₀W₀, it took 0.45 eV off the gap in the median, and up to 1.7."]}, "structure": {"cell": {"a": 6.945, "b": 8.055, "c": 10.512}, "sites": [["Bi", "4a", 0.1358, 0.2074, 0.2651], ["Cu", "4a", 0.0254, 0.5607, 0.5477], ["Cu", "4a", 0.0928, 0.1831, 0.5963], ["Cu", "4a", 0.1566, 0.3494, 0.9069], ["S", "4a", 0.0675, 0.805, 0.4306], ["S", "4a", 0.0854, 0.8297, 0.0576], ["S", "4a", 0.1016, 0.5546, 0.7598]], "relaxed_in": "LAK", "starting_structure": "a measured one from the Crystallography Open Database", "before_relaxation": {"space_group": "P2_12_12_1", "cell": {"a": 6.716, "b": 7.723, "c": 10.395}, "sites": [["Bi", "4a", 0.1286, 0.1972, 0.256], ["Cu", "4a", 0.0263, 0.5573, 0.5356], ["Cu", "4a", 0.0784, 0.1904, 0.6047], ["Cu", "4a", 0.1376, 0.3518, 0.9017], ["S", "4a", 0.0862, 0.8214, 0.4305], ["S", "4a", 0.0922, 0.8177, 0.0633], ["S", "4a", 0.1092, 0.5542, 0.7462]]}}, "values": {"volume_Å3_per_atom": 21.0, "density_g_per_cm3": 5.6, "formation_energy_eV_per_atom": -0.333, "band_gap_eV": 1.05, "least_direct_gap_eV": 1.05, "magnetic_order": "none"}, "measured": ["Measured at an unlisted temperature: a = 6.716 Å, b = 7.723 Å and c = 10.395 Å (Kocman and Nuffield, Acta Crystallographica B, 1973; COD 9007578). The relaxed volume is 9.1% larger. In the measured cell, the relaxed fractional coordinates put every atom within 0.18 Å of its measured place."], "notes_on_the_results": {"notes": ["Relaxed BiCu₃S₃: space group P2_12_12_1, 28 atoms in the primitive cell, 21.00 Å³ per atom, 5.60 g/cm³", "Neighbours: Bi has 3 S (1 at 2.61, 1 at 2.62 and 1 at 2.65 Å) [BiS₃ trigonal pyramid]. Cu1 and Cu3 have 3 S at 2.29 to 2.34 Å and 2 Cu at 2.69 to 2.76 Å [CuS₃, flat, with angles of 113 to 127°]. Cu2 has 3 S (1 at 2.27, 1 at 2.28 and 1 at 2.35 Å) [CuS₃ trigonal plane]. S1 and S2 have 3 Cu at 2.27 to 2.35 Å and 1 Bi at 2.61 to 2.62 Å. S3 has 3 Cu (1 at 2.28, 1 at 2.29 and 1 at 2.30 Å) and 1 Bi at 2.65 Å. The shortest Bi–Cu distance is 3.50 Å.", "DFT ends in this structure both from the starting structure and from a learned potential's guess.", "Formation energy: −0.333 eV per atom, from rhombohedral Bi (space group R-3m), fcc Cu (space group Fm-3m) and orthorhombic S₈ (space group Fddd).", "Magnetism: no moments survive from a start with parallel spins.", "Band gap (LAK): 1.05 eV, direct, at Γ. The conduction bands are as low at a point near k = (0.33, 0, 0), to within 0.01 eV. Spin–orbit coupling, which is left out, may narrow or close this gap. In our tests on 266 insulators with bismuth, pooled over methods from PBE and r²SCAN to hybrids and G₀W₀, it took 0.45 eV off the gap in the median, and up to 1.7. Here k is in the reciprocal axes of the conventional cell."]}, "run_times": {"this_calculation": ["The learned potential PET-MAD, first guess at the structure, which DFT may not use (28 atoms): 15 s on 4 vCPUs (Intel Xeon).", "VASP, LAK single point, 2 runs (28 atoms, 12 k-points, spin-polarised, light settings): 14 to 15 min each on 4 vCPUs (Intel Xeon).", "VASP, LAK single point (28 atoms, 36 k-points): 7.6 min on 16 vCPUs (AMD EPYC).", "The learned potential PET-OMat, finite-difference Hessian to precondition DFT's relaxation, 2 runs (28 atoms): 12 to 16 s each on 4 vCPUs (AMD EPYC).", "VASP, LAK relaxation, 2 runs (28 atoms): 36 min (8 k-points, 20 steps) and 1.9 h (24 k-points, 25 steps) on 16 vCPUs (AMD EPYC).", "VASP, LAK single point with band energies (28 atoms, 24 k-points, bands at 73 k-points): 26 min on 16 vCPUs (AMD EPYC).", "Together these used 51 vCPU-hours."]}}